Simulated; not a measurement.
{"formula": "SrSi(AsO4)2", "space_group": "C2/m", "property": "electric field gradients and quadrupole couplings", "method": {"name": "r²SCAN", "program": "dft", "known_error": "In our tests on 74 crystals, 83 quadrupole couplings of various elements lay typically 10% from the measured ones, and within 25% four times in five, though small ones can be far off."}, "notes": ["The gradients are for atoms at rest. Vzz is the tensor's principal value of largest size. A coupling is the size of eQVzz/h, for the isotope's tabulated quadrupole moment Q (Stone, IAEA, INDC(NDS)-0833, 2021). A site's number counts its element's sites in the structure's order.", "The remaining notes are on the crystal's structure and ground state.", "The gap in r²SCAN is typically 20 to 30% too narrow, by our tests."], "values": {"sites": {"Sr": {"Vzz_1e21_V_per_m2": -8.3, "asymmetry": 0.26, "isotope": "87Sr", "quadrupole_coupling_size_MHz": 61.2, "highest_NQR_line_MHz": 10.1}, "Si": {"Vzz_1e21_V_per_m2": -1.87, "asymmetry": 0.2}, "As": {"Vzz_1e21_V_per_m2": -7.11, "asymmetry": 0.0, "Vzz_axis": "towards a neighbouring O", "isotope": "75As", "quadrupole_coupling_size_MHz": 53.5, "highest_NQR_line_MHz": 26.7}, "O1": {"Vzz_1e21_V_per_m2": 15.3, "asymmetry": 0.47, "isotope": "17O", "quadrupole_coupling_size_MHz": 9.48, "highest_NQR_line_MHz": 2.74}, "O2": {"Vzz_1e21_V_per_m2": 13.7, "asymmetry": 0.03, "isotope": "17O", "quadrupole_coupling_size_MHz": 8.45, "highest_NQR_line_MHz": 2.54}, "O3": {"Vzz_1e21_V_per_m2": 13.5, "asymmetry": 0.42, "isotope": "17O", "quadrupole_coupling_size_MHz": 8.33, "highest_NQR_line_MHz": 2.42}}}, "structure": {"cell": {"a": 7.902, "b": 5.207, "c": 7.33, "beta": 93.94}, "sites": [["Sr", "2a", 0, 0, 0], ["Si", "2c", 0, 0, 0.5], ["As", "4i", 0.3672, 0, 0.6992], ["O", "4i", 0.2198, 0, 0.5239], ["O", "4i", 0.3104, 0, 0.9123], ["O", "8j", 0.0066, 0.2365, 0.3214]], "relaxed_in": "r²SCAN", "starting_structure": "a guess, made by putting other elements into a structure that a learned potential had relaxed, and scaling its cell"}, "ground_state": {"method": "r²SCAN", "program": "dft", "energy_above_hull_meV_per_atom": 71, "magnetic_order": "none"}, "notes_on_the_results": {"notes": ["By Löwdin's projections, As's p orbital along the axis of Vzz holds 0.65 electrons, and the two across it 0.66 each on average. These counts move charge from anions to cations, so they compare only between sites with like neighbours, and to about 0.03 electron. In our tests an imbalance of under 0.2 electron followed the gradient poorly."]}, "run_times": {"this_property": ["r²SCAN single point with electric field gradients (12 atoms, 288 k-points): 16 s on 4 vCPUs (AMD EPYC).", "r²SCAN single point (12 atoms, 288 k-points): 19 s on 4 vCPUs (AMD EPYC).", "Together these used 2.3 vCPU-minutes."]}}